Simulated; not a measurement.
{"film": "amorphous Ga–Zn oxide (Ga:Zn = 5:1)", "defect": "an oxygen vacancy", "method": "Plane-wave PAW DFT in VASP 6.6.1, with the potentials In_d, Ga_d_GW, Zn, O and H, at 450 eV, in a periodic amorphous cell of about 72 metal atoms, made self-consistent at the one k-point (¼, ¼, ¼). Each run begins with a rough one in PBEsol, which in a charged cell gives a BRMIX warning, as it starts from neutral atoms. Every run is a single point at a structure that r²SCAN relaxed in our DFT code, in a cell that a learned potential had quenched. A defect's structure is a minimum from a search about one site. It needn't be the lowest there, nor its charge the stable one. The cell has one defect for about 100 O, and a uniform background cancels any charge. Its O are matched to the perfect film's by the least movement, which also names any vacant site, and a distance from the defect is from the nearest of that site and its H. r²SCAN and LAK are meta-GGAs, and HSE06 is a screened hybrid. A shift is a core electron's binding energy, as XPS sees it, less its element's mean in the perfect cell. An initial-state shift has no hole, and is that of the depth of r²SCAN's 1s level, for the metals too. A shift with the hole comes from the cost in total energy of taking an electron from one atom's O 1s, In 3d, Ga 2p or Zn 2p shell and out of the cell, while the valence electrons relax, without spin, and the atoms and the other core electrons are held. That cost less the 1s level's depth is set against its mean over eight O, or two atoms of that metal, drawn at random from the perfect cell, and the difference is added to the initial-state shift. A defect's cell is aligned with the perfect one on the levels of the half of the atoms that lie furthest from the defect. The atoms described are any hydroxyl's O, the nearest metal to any H on metal and, where electrons are trapped, the nearby metal or pair of metals whose spheres gain most s electrons in r²SCAN. Beside an H, those must also match the metals that hold the electrons in our DFT code. If that leaves no O or no metal, the most changed one is added, which is that within 4 Å whose 1s level the defect moves most, up or down. In, Ga and Zn count as bonded to O within 2.65, 2.35 and 2.5 Å, and to H within 2.45, 2.2 and 2.25, and H to O within 1.3.", "film's_making": "The film is modelled by 8 cubic, periodic and stoichiometric cells of 174 atoms, with no surface and no hydrogen of their own. A learned potential cooled each from a melt, at 10 K/ps from 1,900 to 700 K, at no pressure. r²SCAN relaxed the cells to zero pressure, though a cube keeps a shear stress of about 1 GPa, and aged them: it put a vacancy (neutral, and +2) or a proton at each O, or a hydride beside each metal atom, relaxed, undid that and relaxed again, and kept any form that was over 0.04 eV lower with no O–O or metal–metal bond. A wider search can still find lower ones. A sputtered or ALD film isn't made so, and its structure may differ.", "known_errors": "An initial-state shift can have the wrong sign beside a defect: in our first 450 or so defects, r²SCAN's hole added 0.4 to 1.0 eV at a hydroxyl, and took 0.3 to 1.0 eV from a metal with trapped electrons, 0.2 ± 0.1 from a hydride's metal and 0.1 ± 0.2 from an O beside a vacancy. Beside a charged defect that was alone, with no free carriers, the shifts would be roughly 0.2 eV higher for each positive charge and lower for each negative one, which can be 100% of them, and that isn't added. The few drawn atoms leave the zero of the shifts with a hole unsure by about 0.04 eV, or 8% of a shift of 0.5 eV. In five defects' cells, a cutoff of 600 eV or four k-points moved r²SCAN's shifts by at most 0.01 eV, or 2% of their mean size. Between gases, such shifts were within about 5% of those of PySCF with all electrons, though each metal had only two or three gases. No larger cell was tried, and no second code has repeated a film.", "lab_check": "Against hydroxyls' measured O 1s shifts in eight crystalline hydroxides and oxyhydroxides, r²SCAN's were 14% (0.16 eV) off on average, mostly too small, which passes our bar of 25%. LAK's and HSE06's were 12% off. In amorphous InGaZnO₄, ZnGa₂O₄ and ZnAl₂O₄, seven separations of O 1s from a metal's line, less the same in that metal's own oxide, were 92% (0.23 eV) off in r²SCAN, which misses that bar, though the sources themselves scatter by 0.1 to 0.3 eV. The shifts of metal–metal bonds in GaSe and InSe had the right sign and were 33% too small, but are too few for a test. No shift at a vacancy or a hydride was checked.", "series": "XPS shifts: oxygen vacancies in amorphous Ga–Zn oxide (Ga:Zn = 5:1)", "cell": {"name": "cell 8, site 133", "atoms_with_no_defect": "Ga60 Zn12 O102", "side_Å": 12.8, "film's_density_g/cm³": 5.2}, "charge": "0", "metals_about_the_vacant_site_in_the_perfect_film": "Ga3", "atoms_within_4_Å_of_the_defect_or_described_below,_by_their_numbers_in_this_cell,_xyz_in_Å": "the vacant site: 0.00 0.00 0.00; Ga 51: 1.57 -0.49 0.12; Ga 37: 0.10 1.56 -0.61; Ga 25: -1.63 -1.16 1.03; O 139: -1.00 0.29 2.00; O 106: -1.31 -2.31 -0.33; O 141: -1.74 1.64 -1.23; O 78: 1.47 -2.41 0.05; O 153: -0.17 2.88 0.73; O 93: 2.39 -0.44 1.84; Ga 23: -0.74 2.11 2.28; O 167: 3.17 -0.11 -0.82; Ga 20: 0.15 -3.07 -1.14; O 116: -3.24 -0.79 0.19; O 75: 1.08 2.60 -1.91; O 170: 2.54 2.15 0.98; Zn 70: -3.19 0.45 -1.45; O 171: -1.36 -2.16 2.60; Ga 43: 2.33 1.23 2.57; O 122: 0.41 -2.39 -2.90; O 154: 1.96 0.28 -3.37; Ga 2: -0.98 -0.72 3.78; O 94: 0.81 2.10 3.29", "about_this_form": ["The film doesn't go back once this defect is undone, so its changes include a lasting rearrangement."], "atoms": [{"line": "O 1s of atom 106", "is": "the most changed O within 4 Å", "neighbours_(and_how_many_O_each_metal_has)": "Ga at 1.81 Å (4 O), Ga at 1.83 Å (4 O), Zn at 2.08 Å (5 O)", "from_the_defect_Å": 2.68, "in_the_perfect_film": "Ga at 1.87 Å (4 O), Ga at 1.89 Å (4 O), Ga at 2.03 Å (5 O), Zn at 2.49 Å (5 O)", "moved_from_there_Å": 0.55, "initial-state_shift_in_r²SCAN_eV": -0.2, "of_which_the_change_from_the_perfect_film_eV": -0.28, "shift_with_the_hole_eV": {"r²SCAN": -0.26, "LAK": -0.25, "HSE06": -0.26}}, {"line": "Ga 2p of atom 37", "is": "a metal with a share of the trapped electrons", "neighbours": "O at 1.90, 1.93 and 1.94 Å; nearest metal Ga at 2.63 Å", "from_the_defect_Å": 1.68, "in_the_perfect_film": "O at 1.85, 1.86, 1.87 and 1.92 Å; nearest metal Zn at 2.99 Å", "moved_from_there_Å": 0.37, "s_electrons_gained_in_r²SCAN": 0.09, "initial-state_shift_in_r²SCAN_eV": 0.18, "of_which_the_change_from_the_perfect_film_eV": -0.03, "shift_with_the_hole_eV": {"r²SCAN": -0.3, "LAK": -0.25, "HSE06": -0.3}}, {"line": "Ga 2p of atom 51", "is": "a metal with a share of the trapped electrons", "neighbours": "O at 1.89, 1.90 and 1.93 Å; nearest metal Ga at 2.63 Å", "from_the_defect_Å": 1.65, "in_the_perfect_film": "O at 1.83, 1.85, 1.86 and 1.89 Å; nearest metal Ga at 3.03 Å", "moved_from_there_Å": 0.34, "s_electrons_gained_in_r²SCAN": 0.09, "initial-state_shift_in_r²SCAN_eV": 0.18, "of_which_the_change_from_the_perfect_film_eV": -0.02, "shift_with_the_hole_eV": {"r²SCAN": -0.31, "LAK": -0.25, "HSE06": -0.31}}], "other_atoms_within_4_Å": {"columns": "the atom (and its neighbours), its distance from the defect in Å, its initial-state shift in r²SCAN, and the change in that from the perfect film, in eV", "rows": ["Ga 25 (4 O, was 5 O) 2.25 0.36 -0.03", "O 139 (Ga3) 2.25 0.22 0.10", "O 141 (Ga2Zn) 2.68 0.13 0.08", "O 78 (Ga3) 2.83 0.34 -0.06", "O 153 (Ga2Zn) 2.97 -0.17 -0.01", "O 93 (Ga3) 3.05 -0.21 -0.28", "Ga 23 (4 O) 3.19 0.16 0.12", "O 167 (Ga4) 3.27 -0.07 0.06", "Ga 20 (4 O) 3.28 -0.23 -0.29", "O 116 (Ga2Zn2) 3.34 0.20 -0.20", "O 75 (Ga3) 3.40 -0.12 -0.18", "O 170 (Ga2Zn) 3.47 -0.40 -0.08", "Zn 70 (4 O) 3.53 0.32 -0.09", "O 171 (Ga3) 3.64 0.53 -0.06", "Ga 43 (4 O) 3.67 -0.14 -0.07", "O 122 (Ga3) 3.78 0.34 -0.20", "O 154 (Ga3) 3.90 0.06 -0.01", "Ga 2 (5 O, was 4 O) 3.97 0.16 -0.01", "O 94 (Ga3) 3.98 -0.03 0.00"]}, "initial-state_shifts_in_r²SCAN_of_the_cell's_101_O": {"mean_change_from_the_perfect_film_of_the_14_within_4_Å_eV": -0.08, "greatest_eV": {"here": 0.96, "at_the_same_sites_in_the_perfect_film": 0.9}, "number_over_+0.8_eV": {"here": 2, "at_the_same_sites_in_the_perfect_film": 1}}, "mean_seconds_for_one_hole_on_16_vCPUs,_with_the_last_two_starting_from_r²SCAN's_orbitals": {"the start in PBEsol": 300, "r²SCAN": 336, "LAK": 361, "HSE06": 2849}, "run_times": ["r²SCAN ground state, with core levels and field gradients, in VASP, 2 runs (173 to 174 atoms): 670 to 838 s each on 16 vCPUs (Intel Xeon).", "single points with a core hole in r²SCAN, then LAK, then HSE06, in VASP, 3 runs (173 atoms): 3,257 to 4,799 s each on 16 vCPUs (AMD EPYC, Intel Xeon).", "LAK ground state, with core levels and field gradients, in VASP (173 atoms): 701 s on 16 vCPUs (AMD EPYC).", "HSE06 ground state, with core levels and field gradients, in VASP (173 atoms): 4,622 s on 16 vCPUs (AMD EPYC)."]}